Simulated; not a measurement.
{"formula": "Ta3Nb2", "space_group": "I4/mmm", "property": "orbital make-up of the electronic states", "method": {"name": "r²SCAN, with Löwdin's projections of the states", "program": "our DFT code", "known_error": "In our tests on 61 crystals, our DFT code and VASP agreed within 0.05 eV on a centre and 1 point on a share nine times in ten, but another choice of orbitals often changes a share by 10 to 60% of itself, and typically moves a centre by 0.1 eV, or by 0.3 for an early metal's d and 0.7 for a metal's p."}, "notes": ["Our DFT code projects the states on free atoms' orbitals, made orthogonal by Löwdin's method, and our own script averages over energy, so counts and shares are approximate.", "A shell's centre is the mean energy of the middle 80% of its filled states, over all its element's atoms, and its marks are the means around their 10% and 90% points. Its count includes its share of the bonds, so a formally empty shell has one too.", "Energies are from the Fermi level, and states are counted down to −17 eV. A shell may have gaps between its marks, so its centre is a mean and needn't be a level. Weight in a distant band can pull a mark far out, and the centre too.", "Densities of states are of both spins, and are converged to about 5%, except beside narrow peaks and in dips. Those at the Fermi level are averaged over about 0.1 eV, so beside a steep edge they take in its tail.", "The rest of the states lies in shells that aren't named, such as most elements' outer s, or in no orbital, as between the atoms. Most metals' empty p shells aren't projected on, so their neighbours' counts and shares take in part of that weight.", "These states are calculated without spin–orbit coupling, which would split Ta 5d."], "values": {"filled_shells": {"Ta 5d": {"electrons_per_atom": 4.0, "centre_eV": -1.67, "lower_mark_eV": -3.5, "upper_mark_eV": -0.3}, "Nb 4d": {"electrons_per_atom": 4.3, "centre_eV": -1.69, "lower_mark_eV": -3.6, "upper_mark_eV": -0.3}}, "states_at_the_fermi_level_per_eV_per_atom": 1.33, "mean_states_per_eV_per_atom_in_ranges_from_the_fermi_level": {"−1.5 to 0 eV": 1.55, "−0.3 to 0 eV": 1.69, "0 to 0.3 eV": 1.13, "0 to 1.5 eV": 0.61}, "shares_at_the_fermi_level_percent": {"Ta 5d": 49, "Nb 4d": 36, "the rest": 15}, "states_at_the_fermi_level_per_eV_per_atom_of_its_element": {"Ta 5d": 1.1, "Nb 4d": 1.18}}, "structure": {"cell": {"a": 3.304, "c": 16.508}, "sites": [["Ta", "2a", 0, 0, 0], ["Ta", "4e", 0, 0, 0.1995], ["Nb", "4e", 0, 0, 0.4]], "relaxed_in": "r²SCAN", "starting_structure": "a calculated one from the Alexandria database"}, "ground_state": {"method": "r²SCAN", "program": "our DFT code", "energy_above_hull_meV_per_atom": 9, "magnetic_order": "none"}, "notes_on_the_results": {"notes": ["Within 1.5 eV of the Fermi level the density of states, per eV and atom and averaged over about 0.1 eV, is highest (2.19) at −1.45 eV. It stays above half of that from −1.68 to +0.18 eV. Within 1.5 eV of the Fermi level it is lowest (0.26) at +1.40 eV."]}, "run_times": {"this_property": ["Our DFT code, r²SCAN single point with density of states (5 atoms, 11×11×11 k-mesh, 20×20×20 k-mesh for the density of states): 10 s on 16 vCPUs (AMD EPYC)."]}}